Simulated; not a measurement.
{"series": "added N, on bare Al(111)", "what_changes": "the coverage", "about": "These values are gathered from the members' own records, and the series may have further members that aren't given here. A pair of members is compared in the methods that have both. The methods disagree on it if two put it in opposite orders, each by more than any stated margin, and it's otherwise too close to tell if one is within that margin. Signs are counted likewise. A percentage is null where the mean size is within the margin. Agreement between methods doesn't show that they're right.", "quantities": [{"quantity": "the mean energy of 1/2 N₂(g) → N(surface), in eV", "methods_and_checks": ["r²SCAN+rVV10, on the lowest structures that a search on learned potentials and DFT's relaxations found. A mean or a change counts from the starting surface. RPBE and rev-vdW-DF2 are single points on the r²SCAN+rVV10 structures and lattice, and of those only rev-vdW-DF2 has dispersion. The cell keeps the untreated lattice, so a modified layer can be strained. Energies have no zero-point, thermal or spin–orbit terms, and none is a barrier. Against measurements, r²SCAN+rVV10 overbound atoms on metals by a mean 12% of their bonds (28% for halogens), where RPBE erred by 5%, and its shifts of levels were off by 38%. Both missed our marks."], "members": [{"member": "1.2 per nm², or 1/12 for each (1×1) cell of the unreconstructed face", "note": "Back bonds broken in the cell: 2. Added atoms that lie beneath a neighbour: 0. A structure with no broken back bond, and no added atom beneath a neighbour, is within 0.01 eV for each added atom, which is too near to rank.", "r²SCAN+rVV10": -1.41, "RPBE": -0.58, "rev-vdW-DF2": -1.25}, {"member": "3.6 per nm², or 1/4 for each (1×1) cell of the unreconstructed face", "note": "Back bonds broken in the cell: 3. Added atoms that lie beneath a neighbour: 0.", "r²SCAN+rVV10": -1.7, "RPBE": -1.04, "rev-vdW-DF2": -1.56}, {"member": "4.8 per nm², or 1/3 for each (1×1) cell of the unreconstructed face", "note": "Back bonds broken in the cell: 1. Added atoms that lie beneath a neighbour: 1.", "r²SCAN+rVV10": -1.74, "RPBE": -0.98, "rev-vdW-DF2": -1.59}, {"member": "7.3 per nm², or 1/2 for each (1×1) cell of the unreconstructed face", "note": "Back bonds broken in the cell: 9. Added atoms that lie beneath a neighbour: 0. Atoms other than H, N, O, S and halogens that lie over 1.2 Å from the starting places that they best match: 1 Al (up to 1.2 Å).", "r²SCAN+rVV10": -1.79, "RPBE": -1.09, "rev-vdW-DF2": -1.65}, {"member": "10.9 per nm², or 3/4 for each (1×1) cell of the unreconstructed face", "note": "Back bonds broken in the cell: 9. Added atoms that lie beneath a neighbour: 0. Atoms other than H, N, O, S and halogens that lie over 1.2 Å from the starting places that they best match: 3 Al (up to 1.5 Å).", "r²SCAN+rVV10": -2.04, "RPBE": -1.3, "rev-vdW-DF2": -1.88}, {"member": "14.5 per nm², or 1 for each (1×1) cell of the unreconstructed face", "note": "Back bonds broken in the cell: 18. Added atoms that lie beneath a neighbour: 3. Atoms other than H, N, O, S and halogens that lie over 1.2 Å from the starting places that they best match: 3 Al (up to 1.7 Å; 3 lifted by over 1.5 Å, and at most 1.7).", "r²SCAN+rVV10": -2.22, "RPBE": -1.44, "rev-vdW-DF2": -2.05}], "agreement": {"margin": 0.03, "all methods": {"on_each_member's_sign": {"agree": 6, "disagree": 0}, "on_each_pair's_order": {"agree": 14, "disagree": 1}}, "RPBE against r²SCAN+rVV10": {"on_each_member's_sign": {"agree": 6, "disagree": 0}, "on_each_pair's_order": {"agree": 14, "disagree": 1}, "mean_difference": 0.745, "mean_absolute_difference_as_percent_of_the_mean_size": 41.0, "mean_absolute_difference_in_changes_between_members_as_percent_of_their_mean_size": 21.7}, "rev-vdW-DF2 against r²SCAN+rVV10": {"on_each_member's_sign": {"agree": 6, "disagree": 0}, "on_each_pair's_order": {"agree": 14, "disagree": 0, "too_close_to_tell": 1}, "mean_difference": 0.153, "mean_absolute_difference_as_percent_of_the_mean_size": 8.4, "mean_absolute_difference_in_changes_between_members_as_percent_of_their_mean_size": 4.3}}}, {"quantity": "the change of the work function, in eV", "methods_and_checks": ["r²SCAN+rVV10, on the lowest structures that a search on learned potentials and DFT's relaxations found. A mean or a change counts from the starting surface. RPBE and rev-vdW-DF2 are single points on the r²SCAN+rVV10 structures and lattice, and of those only rev-vdW-DF2 has dispersion. The cell keeps the untreated lattice, so a modified layer can be strained. Energies have no zero-point, thermal or spin–orbit terms, and none is a barrier. Against measurements, r²SCAN+rVV10 overbound atoms on metals by a mean 12% of their bonds (28% for halogens), where RPBE erred by 5%, and its shifts of levels were off by 38%. Both missed our marks. A rebuilt layer's shift of levels depends on the structure that its search ended in, which all the methods share. In 76 such layers a second search moved it by a mean 22% (0.24 eV) in r²SCAN+rVV10, and by up to 2 eV, with a change of sign. It moved 78 plain overlayers' shifts by a mean 4%, and seven of those by 0.05 to 0.5 eV."], "members": [{"member": "1.2 per nm², or 1/12 for each (1×1) cell of the unreconstructed face", "r²SCAN+rVV10": -0.13, "RPBE": -0.13, "rev-vdW-DF2": -0.11}, {"member": "3.6 per nm², or 1/4 for each (1×1) cell of the unreconstructed face", "r²SCAN+rVV10": 0.18, "RPBE": 0.15, "rev-vdW-DF2": 0.2}, {"member": "4.8 per nm², or 1/3 for each (1×1) cell of the unreconstructed face", "r²SCAN+rVV10": -0.1, "RPBE": -0.11, "rev-vdW-DF2": -0.05}, {"member": "7.3 per nm², or 1/2 for each (1×1) cell of the unreconstructed face", "r²SCAN+rVV10": -0.07, "RPBE": -0.08, "rev-vdW-DF2": 0.01}, {"member": "10.9 per nm², or 3/4 for each (1×1) cell of the unreconstructed face", "r²SCAN+rVV10": -0.23, "RPBE": -0.23, "rev-vdW-DF2": -0.1}, {"member": "14.5 per nm², or 1 for each (1×1) cell of the unreconstructed face", "r²SCAN+rVV10": -0.42, "RPBE": -0.42, "rev-vdW-DF2": -0.28}], "agreement": {"margin": 0.03, "all methods": {"on_each_member's_sign": {"agree": 5, "disagree": 0, "too_close_to_tell": 1}, "on_each_pair's_order": {"agree": 12, "disagree": 0, "too_close_to_tell": 3}}, "RPBE against r²SCAN+rVV10": {"on_each_member's_sign": {"agree": 6, "disagree": 0}, "on_each_pair's_order": {"agree": 13, "disagree": 0, "too_close_to_tell": 2}, "mean_difference": -0.00833, "mean_absolute_difference_as_percent_of_the_mean_size": 4.4, "mean_absolute_difference_in_changes_between_members_as_percent_of_their_mean_size": 5.4}, "rev-vdW-DF2 against r²SCAN+rVV10": {"on_each_member's_sign": {"agree": 5, "disagree": 0, "too_close_to_tell": 1}, "on_each_pair's_order": {"agree": 12, "disagree": 0, "too_close_to_tell": 3}, "mean_difference": 0.0733, "mean_absolute_difference_as_percent_of_the_mean_size": 38.9, "mean_absolute_difference_in_changes_between_members_as_percent_of_their_mean_size": 27.4}}}, {"quantity": "the energy to take off Al(g), in eV", "methods_and_checks": ["r²SCAN+rVV10. Each value is one local removal from the lowest structure that a search found, with ligands from within 5 Å. What stays behind was only relaxed, so a value is an upper bound, and can jump by several eV between members with the atom that was within reach and how well its hole heals. All the methods share those structures, so their agreement doesn't make such a jump a trend in etching. None has been checked against a measurement. RPBE and rev-vdW-DF2 are single points on the r²SCAN+rVV10 structures and lattice, and of those only rev-vdW-DF2 has dispersion. The cell keeps the untreated lattice, so a modified layer can be strained. Energies have no zero-point, thermal or spin–orbit terms, and none is a barrier."], "members": [{"member": "1.2 per nm², or 1/12 for each (1×1) cell of the unreconstructed face", "note": "Bonds cut: 7 Al–Al and 1 Al–N.", "r²SCAN+rVV10": 4.63, "RPBE": 3.79, "rev-vdW-DF2": 3.94}, {"member": "3.6 per nm², or 1/4 for each (1×1) cell of the unreconstructed face", "note": "Bonds cut: 7 Al–Al and 1 Al–N.", "r²SCAN+rVV10": 4.75, "RPBE": 4.09, "rev-vdW-DF2": 4.15}, {"member": "4.8 per nm², or 1/3 for each (1×1) cell of the unreconstructed face", "note": "Bonds cut: 8 Al–Al and 1 Al–N.", "r²SCAN+rVV10": 4.5, "RPBE": 3.63, "rev-vdW-DF2": 3.95}, {"member": "7.3 per nm², or 1/2 for each (1×1) cell of the unreconstructed face", "note": "Bonds cut: 8 Al–Al.", "r²SCAN+rVV10": 3.85, "RPBE": 3.38, "rev-vdW-DF2": 3.38}, {"member": "10.9 per nm², or 3/4 for each (1×1) cell of the unreconstructed face", "note": "Bonds cut: 6 Al–Al and 1 Al–N.", "r²SCAN+rVV10": 4.83, "RPBE": 4.1, "rev-vdW-DF2": 4.17}, {"member": "14.5 per nm², or 1 for each (1×1) cell of the unreconstructed face", "note": "Bonds cut: 10 Al–Al and 1 Al–N.", "r²SCAN+rVV10": 4.83, "RPBE": 4.09, "rev-vdW-DF2": 4.33}], "agreement": {"margin": 0.03, "all methods": {"on_each_member's_sign": {"agree": 6, "disagree": 0}, "on_each_pair's_order": {"agree": 11, "disagree": 0, "too_close_to_tell": 4}}, "RPBE against r²SCAN+rVV10": {"on_each_member's_sign": {"agree": 6, "disagree": 0}, "on_each_pair's_order": {"agree": 12, "disagree": 0, "too_close_to_tell": 3}, "mean_difference": -0.718, "mean_absolute_difference_as_percent_of_the_mean_size": 15.7, "mean_absolute_difference_in_changes_between_members_as_percent_of_their_mean_size": 42.4}, "rev-vdW-DF2 against r²SCAN+rVV10": {"on_each_member's_sign": {"agree": 6, "disagree": 0}, "on_each_pair's_order": {"agree": 12, "disagree": 0, "too_close_to_tell": 3}, "mean_difference": -0.578, "mean_absolute_difference_as_percent_of_the_mean_size": 12.7, "mean_absolute_difference_in_changes_between_members_as_percent_of_their_mean_size": 27.1}}}]}